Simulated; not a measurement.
{"formula": "FeCr(PO4)2", "space_group": "P2_1/m", "property": "band gap", "method": {"name": "HSE06, without phonons or spin–orbit coupling", "program": "dft", "known_error": "In our tests on 44 magnetic insulators of 3d metals, HSE06 missed the measured gap, mostly an edge of absorption, by 0.7 eV on average, and was usually too wide."}, "notes": ["Whether the gap is direct is judged in the zone of the magnetic cell, which is twice as large as the crystal's primitive cell and folds its bands.", "Excitations within a partly filled d shell can absorb light far below this gap.", "The remaining notes are on the crystal's structure and ground state.", "r²SCAN+U can choose the wrong magnetic order, or give one to a crystal that really has none."], "structure": {"cell": {"a": 4.747, "b": 5.708, "c": 9.792, "beta": 91.22}, "sites": [["Fe", "2e", 0.0502, 0.25, 0.2302], ["Cr", "2e", 0.4532, 0.25, 0.727], ["P", "2e", 0.6109, 0.25, 0.4128], ["P", "2e", 0.8973, 0.25, 0.9066], ["O", "2e", 0.2098, 0.25, 0.8826], ["O", "2e", 0.2956, 0.25, 0.3874], ["O", "2e", 0.6808, 0.25, 0.564], ["O", "2e", 0.8398, 0.25, 0.0578], ["O", "4f", 0.2598, 0.5431, 0.1695], ["O", "4f", 0.2448, 0.5404, 0.6631]], "relaxed_in": "r²SCAN+U (U = 2.5 eV on Fe and 1 eV on Cr)", "starting_structure": "a calculated one from the Materials Project"}, "values": {"band_gap_eV": 3.43, "gap_type": "indirect, but nearly direct", "least_direct_gap_eV": 3.44, "sizes_of_the_largest_moments_within_atomic_spheres_μB": {"Fe": 4.0, "Cr": 2.42}}, "ground_state": {"method": "r²SCAN+U", "program": "dft", "energy_above_hull_meV_per_atom": 17, "band_gap_eV": 2.17, "magnetic_order": "antiferromagnetic"}, "run_times": {"this_property": ["HSE06 single point with band energies (48 atoms, 18 k-points, bands at 9 k-points, spin-polarised): 4.4 min on 32 vCPUs (Intel Xeon)."]}}